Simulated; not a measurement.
{"formula": "AgCuInGaTe4", "space_group": "I-4", "property": "point defect", "of": {"defect": "Ga vacancy"}, "method": {"name": "r²SCAN+rVV10 supercell at one k-point, searched from several starting structures in PBEsol, corrected for its size, and set against HSE06's band edges", "program": "VASP 6.6.1, with our DFT code for the band edges and the permittivity, and pydefect 0.10.1 for the correction", "known_error": "This sort of defect wasn't checked systematically, but donors' levels deeper than 0.1 eV were 0.4 eV from measured ones on average, and anion vacancies' 0.6 eV; formation energies were 0.5 eV off for Schottky and Frenkel pairs, nearly all in halides, and a like calculation of neutral oxygen vacancies was 0.8 eV off."}, "notes": ["Charges from +1 to −3 were calculated, in a supercell of 48 atoms whose images lie 11.6 Å apart. There, at one mean-value k-point, away from Γ, VASP relaxed 24 defect structures with PBEsol, and then, with r²SCAN+rVV10, the best at each charge that the defect held. A relaxation stops, often at its first step in the second functional, once it is predicted to gain under 4 meV more in the first or 8 meV in the second, and that gain is counted. One that runs out of steps may have up to 50 meV left. The size correction (after Kumagai and Oba) uses a static permittivity of 12.8 to 13.4 by axis.", "At a charge of −1 or above, the vacancy's holes can bond the anions around it in many ways. So further starting structures brought those anions together, or moved one towards the empty site. The most promising new structures, if any, were also relaxed in r²SCAN+rVV10, and count where it finds them clearly lower. A still lower one isn't ruled out.", "The remaining notes are on the crystal's structure and ground state.", "r²SCAN+rVV10 puts Cu's and Ag's filled d levels too high, so such a compound's gap is typically 0.6 to 1.1 eV too narrow, and can close.", "With spin–orbit coupling a gap in r²SCAN+rVV10 is usually too narrow, so it needn't be nearer the real one than the gap without."], "caution": "Some of these results are doubtful; see the notes after them.", "structure": {"cell": {"a": 6.256, "c": 12.25}, "sites": [["Ag", "2a", 0, 0, 0], ["Cu", "2c", 0, 0.5, 0.25], ["In", "2d", 0, 0.5, 0.75], ["Ga", "2b", 0, 0, 0.5], ["Te", "8g", 0.2241, 0.2581, 0.3744]], "relaxed_in": "r²SCAN+rVV10", "starting_structure": "a calculated one from the Materials Project"}, "values": {"host_band_gap_eV": 1.1, "stable_charges": [0, -2, -3], "further_charges_may_be_stable": true, "transition_levels": [{"charges": "0/-2", "above_valence_band_eV": 0.38, "below_conduction_band_eV": 0.73}, {"charges": "-2/-3", "above_valence_band_eV": 0.66, "below_conduction_band_eV": 0.44}], "formation_energy_with_fermi_level_at_valence_band_top_eV": {"0": 1.66, "-1": 2.12, "-2": 2.41, "-3": 3.08}, "formation_energy_with_fermi_level_in_mid_gap_eV": 1.31, "growth_for_these_energies": {"favours_the_defect": "most", "chemical_potentials_from_elements_at_0_K_eV": {"Ga": -1.12}, "in_equilibrium_with": ["the phases into which the crystal would decompose, in its place", "elemental Te", "solid CuGaTe₂ from the Materials Project", "solid Cu₂GaTe₃ from Alexandria"]}, "opposite_growth": {"chemical_potentials_from_elements_at_0_K_eV": {"Ga": -0.41}, "in_equilibrium_with": ["the phases into which the crystal would decompose, in its place", "elemental Ag", "solid AgInTe₂ from the Materials Project", "solid CuGaTe₂ from the Materials Project", "solid CuInTe₂ from the Materials Project", "solid GaTe from the Materials Project"], "adds_to_formation_energy_eV": 0.71}, "unpaired_electrons": {"0": 1, "-2": 1, "-3": 0}}, "ground_state": {"method": "r²SCAN+rVV10", "program": "our DFT code", "energy_above_hull_meV_per_atom": 5, "magnetic_order": "none"}, "notes_on_the_results": {"notes": ["Aligned by the mean electrostatic potential, HSE06's valence-band top lies 0.35 eV below r²SCAN+rVV10's, and its conduction-band bottom 0.18 eV above r²SCAN+rVV10's, whose gap is 0.57 eV with the supercell's settings. These values leave out spin–orbit coupling, which narrows the ground state's gap by 0.18 eV. Unless it is said below, a deep level stays put while those edges move, so its depth changes by that edge's shift.", "The level (0/−2) takes more than one electron at once, but there the charge −1 lies 0.08 eV higher, so near that a negative U isn't shown. At a charge of 0 and −2 the hole has a wide orbital made of the band's own states, so that hole's energy is counted from the valence-band top, and moves with it from r²SCAN to HSE06.", "At a charge of −3, its 4 nearest Te (at first 2.63 Å away) move about 0.2 Å inwards. At a charge of −2, with one unpaired electron and 37% of the atoms' spin on two Te and one Cu, its 4 nearest Te (at first 2.63 Å away) move about 0.2 Å inwards. At a charge of 0, with one unpaired electron and 35% of the atoms' spin on two Te, its 4 nearest Te (at first 2.63 Å away) move by 0.1 to 0.6 Å inwards, and two Te have formed a bond of 3.02 Å.", "These energies put the crystal 5 meV per atom above its competing phases of other formulas, which is within the functional's error, so it is taken as level with them, which narrows the chemical potentials' range or fixes them.", "The following capture's numbers are only for information, and aren't settled, since a carrier has a wide orbital, which so small a cell confines. At a charge of 0 the defect can capture an electron from the conduction-band bottom, which frees 0.65 eV. The atoms then move, by 10.6 amu^½ Å in mass-weighted distance, and give 0.53 eV to phonons, so the emission peaks at 0.12 eV. By the forces that set off that motion, the phonons' mean energy is 4 meV, and so the Huang–Rhys factor is 146. That makes the band 0.10 eV wide at half its height in the cold, and 0.39 eV at 300 K. The two states' parabolas cross 0.01 eV up, which is the classical barrier to capture without light. Any error in HSE06's gap passes into these energies. This capture is at the level (0/−1), 0.46 eV above the valence-band top and 0.65 eV below the conduction-band bottom. That isn't among the levels above, since the state at a charge of −1 misses being stable by 0.08 eV where it comes nearest. In that state, its 4 nearest Te (at first 2.63 Å away) move about 0.2 Å inwards.", "With the Fermi level at the valence-band top, the formation energy is 1.80 eV at a charge of +1. By these runs that charge is never stable, and in a larger cell the defect may not keep it.", "With the Fermi level less than 0.08 eV below the conduction-band bottom its energy is below zero, so it would form until it had pushed the Fermi level back.", "The size correction reaches 1.6 eV, so the energy at a charge of −3 is less sure."]}, "run_times": {"this_property": ["Our DFT code, r²SCAN single point, 2 runs (8 atoms): 13 s (36 k-points) and 27 s (144 k-points) on 4 vCPUs (Intel Xeon Platinum 8488C).", "Our DFT code, r²SCAN single point with band energies, 3 runs (8 atoms): from 14 s (5×5×5 k-mesh, bands at 3 k-points) to 46 s (75 k-points, bands at 4 k-points) on 4 vCPUs, summing to 1.7 min.", "Our DFT code, HSE06 single point with band energies (8 atoms, 75 k-points, bands at 1 k-point): 69 s on 16 vCPUs (Intel Xeon).", "Our DFT code, r²SCAN DFPT Γ-point phonons, permittivity and Born charges with their ground state (8 atoms, 144 k-points, further k-points of its own for the field's response): 2.8 min on 16 vCPUs (Intel Xeon).", "pydefect, finite-size charge corrections, 28 runs: 2 to 3 s each on 4 vCPUs, summing to 59 s.", "Its runs, timed or not, include those on the perfect crystal, and any on an element, but not those behind its hull of competing phases."]}}